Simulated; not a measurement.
{"formula": "Ag3VF8", "space_group": "C222", "property": "refractive index and optical absorption", "method": {"name": "r²SCAN by independent particles, moved to HSE06's gap, without excitons, local fields, phonons or spin–orbit coupling", "program": "dft", "known_error": "We have no test on magnets, and in our tests on 54 other crystals with direct gaps over 1.2 eV, it missed the refractive index measured below the gap by 3% on average."}, "notes": ["HSE06 can hold up moments and open a false gap in a compound that is really a metal, as many with one d electron or a mixed valence are.", "The onsets share the error of HSE06's gap. We have no test on such magnets, and in our tests on 44 magnetic insulators of 3d metals HSE06 missed the measured gap by 0.7 eV on average.", "Coordinates of k are in the reciprocal axes of the conventional cell.", "The remaining notes are on the crystal's structure and ground state.", "r²SCAN can choose the wrong magnetic order, or give one to a crystal that really has none."], "caution": "Some of these results are doubtful; see the notes after them.", "values": {"refractive_index_at_long_wavelengths": 3.32, "electronic_permittivity": 11.0, "refractive_index_at_589_nm": 1.49, "refractive_index_at_589_nm_by_polarisation": {"along a": 1.66, "along b": 1.64, "along c": 1.12}, "birefringence_at_long_wavelengths": 2.741, "birefringence_at_589_nm": 0.546, "abbe_number": null, "onset_of_direct_absorption_at_1_per_μm_eV": 0.39, "onset_above_band_gap_eV": 0.24, "onset_of_direct_absorption_at_10_per_μm_eV": 0.45, "direct_absorption_at_589_nm_per_μm": 7.8, "efficiency_of_an_ideal_solar_cell_0.5_μm_thick_by_direct_absorption_percent": 0.6}, "structure": {"cell": {"a": 5.492, "b": 10.96, "c": 7.077}, "sites": [["Ag", "2a", 0, 0, 0], ["Ag", "4k", 0.25, 0.25, 0.7611], ["V", "2d", 0, 0, 0.5], ["F", "4g", 0, 0.1918, 0], ["F", "4h", 0, 0.1671, 0.5], ["F", "8l", 0.2275, 0.012, 0.682]], "relaxed_in": "r²SCAN", "starting_structure": "a calculated one from the Alexandria database"}, "ground_state": {"method": "r²SCAN", "program": "dft", "energy_above_hull_meV_per_atom": 83, "magnetic_order": "ferrimagnetic", "kind_of_order_is_decided_in_this_method": false}, "notes_on_the_results": {"notes": ["Every transition is moved up by 0.19 eV, which makes the least direct gap 0.37 eV, as in HSE06. The band gap in HSE06 is 0.15 eV, and without phonons nothing is absorbed between the two.", "The transition across r²SCAN's least direct gap, at the zone-boundary point k = (0, 1, 0), is weak: its Kane energy 2|p|²/m is 0.04 eV, as a mean over polarisations (0.00 along a, 0.13 along b and 0.00 along c). No transition at that point up to 3.0 eV higher has a mean Kane energy of 1 eV. But absorption is strong just above that gap, so the transition across the least direct gap doesn't describe the edge.", "Some polarisation reaches 1 per μm at 0.37 eV, and at 0.55 eV all of them do, a spread of 0.18 eV. By axis, it is first reached at 0.55 eV along a, 0.37 eV along b and 0.40 eV along c.", "Up to 7 eV, the mean ε₂, smoothed, has 5 peaks, of which the lowest in energy and the most prominent are 17 at 0.5 eV, 2.1 at 1.5 eV, 2.6 at 5.4 eV and 0.90 at 6.8 eV.", "Light of 589 nm lies above the direct gap, so the index there is the real part of a complex one, which we haven't tested and which can change fast with the wavelength. The mean index rises by 0.0362 from 656 to 486 nm, for an Abbe number of 13.5, which doesn't count, since the crystal absorbs at or near those wavelengths.", "Sunlight (AM1.5G) offers 69.0 mA/cm² above the band gap of 0.15 eV, of which a film 500 nm thick on a mirror, with no reflection at its front, absorbs 66.3 by direct transitions. With only the radiative loss of a perfect absorber with that gap, a film's efficiency would be 0.6%. That is as uncertain as the absorption near the edge.", "The shift exceeds the gap that it corrects, so the strength of the absorption near the edge is uncertain. Where that absorption is strong, the index is uncertain too, even at long wavelengths. In a magnet one shift for all transitions is crude, and those within an ion's own shell, which colour many such crystals, are missing.", "The remaining notes are on the crystal's structure and ground state.", "The magnetic order is undecided, since the lowest states are too close to rank with confidence.", "The gap depends on the order: in r²SCAN and on the same k-points, another state, with opposed spins and no net moment, has a gap that is 0.06 eV wider.", "In r²SCAN, a gap as narrow as this crystal's is often half the real one, or less."]}, "run_times": {"this_property": ["HSE06 single point with band energies, 2 runs (12 atoms, 45 k-points, spin-polarised): 87 s (bands at 8 k-points) and 95 s (bands at 7 k-points) on 16 vCPUs (AMD EPYC).", "PBEsol+U single point (12 atoms, 18 k-points, spin-polarised): 9 s on 4 vCPUs (AMD EPYC).", "HSE06 single point (12 atoms, 45 k-points, spin-polarised): 4.4 min on 16 vCPUs (AMD EPYC).", "r²SCAN single point with independent-particle optics, 2 runs (12 atoms, 240 k-points, spin-polarised): 44 s (1 k-point for the optics, 20 empty bands) and 3.9 min (48 empty bands) on 16 vCPUs (AMD EPYC).", "Together these used 3.2 vCPU-hours."]}}